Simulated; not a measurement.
{"formula": "Cu2Sb", "space_group": "P4/nmm", "property": "surface energy and work function", "of": {"face": "(1 0 0)", "termination": "Cu2Sb, with Cu2Sb at 2.00 Å beneath it as cut"}, "method": {"name": "r²SCAN on a slab", "program": "dft", "known_error": "In our r²SCAN tests, work functions were 0.2 eV too low on average and up to 0.7 (37 faces of 16 crystals), and five elements' mean surface energies within 21% of measurement; compounds' are untested."}, "notes": ["The surface stress is rough: in our test on one face of a metal, it went from 0.8 to 1.9 N/m with the mesh and the thickness.", "The cut breaks 24.8 Cu–Sb (2.70 to 2.83 Å) and 16.5 Cu–Cu (2.57 to 2.83 Å) bonds per nm², for the two new faces together.", "The slab is bare and stoichiometric. A learned potential (PET-OMat) chose its cut and starting positions, from which r²SCAN relaxed it. A reconstruction may have been missed, and no other thickness was tried.", "The values leave out spin–orbit coupling."], "structure": {"origin_choice": 2, "cell": {"a": 3.999, "c": 6.057}, "sites": [["Cu", "2a", 0.75, 0.25, 0], ["Cu", "2c", 0.25, 0.25, 0.2654], ["Sb", "2c", 0.25, 0.25, 0.7016]], "relaxed_in": "r²SCAN", "starting_structure": "a measured one from the Crystallography Open Database", "slab": {"atoms": 24, "thickness_A": 16.0, "surface_cell": {"a": 4.0, "b": 6.06, "gamma": 90.0}}}, "values": {"surface_energy_J_per_m2": 0.87, "work_function_eV": 4.67, "tensile_surface_stress_averaged_over_directions_N_per_m": 1.0, "outer_atoms_move_out_from_slab_middle_A": {"Cu": -0.22, "Sb": 0.1}}, "ground_state": {"method": "r²SCAN", "program": "dft", "energy_above_hull_meV_per_atom": 31, "magnetic_order": "none"}, "run_times": {"this_property": ["The learned potential PET-OMat, first guess at the structure, which DFT may not use (6 atoms): 10 s on 4 vCPUs (AMD EPYC).", "The learned potential PET-OMat, screening and relaxations of candidate slabs, 3 runs (at most 112 atoms): from 40 s (1 face) to 5.4 min (12 faces) on 16 vCPUs, summing to 7.0 min.", "r²SCAN relaxation in a fixed cell (18 atoms, 100 k-points, cell with vacuum, 4 steps): 25 s on 4 vCPUs (Intel Xeon 6975P-C).", "r²SCAN relaxation in a fixed cell, 3 runs (cell with vacuum): from 57 s (24 atoms, 60 k-points, 4 steps) to 2.0 min (30 atoms, 50 k-points, 4 steps) on 16 vCPUs (Intel Xeon), summing to 3.9 min.", "r²SCAN single point, 4 runs: from 23 s (6 atoms, 2,156 k-points) to 88 s (6 atoms, 2,240 k-points) on 4 vCPUs (Intel Xeon), summing to 3.4 min.", "r²SCAN single point, 3 runs (cell with vacuum): from 34 s (24 atoms, 126 k-points) to 2.3 min (30 atoms, 112 k-points) on 16 vCPUs (Intel Xeon), summing to 4.1 min.", "Together these used 4.2 vCPU-hours.", "These runs were for 4 cuts of its faces together."]}}